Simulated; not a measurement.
{"formula": "Sc4MnRu3", "space_group": "I4/mmm", "property": "magnetocrystalline anisotropy and orbital moments", "method": {"name": "r²SCAN with spin–orbit coupling, in the projected form, by second variation, summed by tetrahedra", "program": "dft", "known_error": "On 20 ferromagnetic metals in our tests, given their measured structures and orders, it had the measured easy direction for 16 and the anisotropy constant within a factor of two for 10, but another order can reverse its sign. r²SCAN has no unique form for spins that can tilt. On 60 random magnets with small cells, in the DFT code but with smearing, older PAW data and coarser k-meshes, the spin–orbit part in its multicollinear form, which we trust less, differed from the projected form's by a median of 21%, and had the other sign for 6. In the projected form, second variation came within 10% of self-consistent runs for 56 of the 58 of those that had both."}, "notes": ["In the calculated order, spins are opposed in half of the Mn–Mn pairs at 4.56 Å and in all at 6.45 Å. The real crystal's pattern can be another.", "The anisotropy is for 0 K, and includes the dipolar energy. We haven't tested the orbital moments against measurements.", "An element's sites are numbered as they come in the structure.", "The remaining notes are on the crystal's structure and ground state.", "r²SCAN can give a metal moments that are too large, or that the real one lacks, and can choose the wrong order."], "structure": {"cell": {"a": 4.56, "c": 12.983}, "sites": [["Sc", "8g", 0, 0.5, 0.1307], ["Mn", "2a", 0, 0, 0], ["Ru", "2b", 0, 0, 0.5], ["Ru", "4e", 0, 0, 0.2464]], "relaxed_in": "r²SCAN", "starting_structure": "a calculated one from the Alexandria database"}, "values": {"anisotropy_constant_MJ_per_m3": 0.13, "anisotropy_energy_meV_per_magnetic_atom": 0.11, "easy_axis": "[0 1 −0.89]", "direction_is_clear_of_the_k_point_error": true, "orbital_moments_μB": {"spins along [0 1 −0.89]": {"Sc": -0.002, "Mn": 0.014, "Ru2": 0.002}, "spins along a": {"Sc": -0.003, "Mn": 0.016, "Ru2": 0.004}}}, "ground_state": {"method": "r²SCAN", "program": "dft", "energy_above_hull_meV_per_atom": 0, "magnetic_order": "antiferromagnetic"}, "notes_on_the_results": {"notes": ["Spin–orbit coupling is added to the collinear state by second variation. In r²SCAN the spin moments within atomic spheres are Sc ±0.06 and 0.00; Mn ±3.91; Ru2 ±0.08 μB.", "The easiest direction is [0 1 −0.89]. Spins along a cost 0.107 meV per magnetic atom more, and along [0 1 0.14], the hardest, 0.110. The barrier between the first two is K = 0.127 MJ/m³, to within about 0.028 from the k-points and how they are summed. The order has less symmetry than the crystal, and this is for the domain whose spins are reversed by the shortest step along b and kept by that along a.", "In meV per magnetic atom, the energy along a less that along [0 1 −0.89] is made of +0.090 from spin–orbit coupling in second variation with smearing, +0.033 from removing the smearing and −0.016 from the dipolar fields between the atoms (without a sample's shape). Half the change in each element's spin–orbit energy is Sc −0.017, Mn −0.004, Ru +0.108. That splits what two elements cause together equally between them, and would add up to the first part if second order were exact.", "Orbital moments are means over a site's atoms, projected on orthogonalised (Löwdin) atomic orbitals, in second variation, and positive where parallel to the atom's spin.", "The dipolar part is summed over the spin density of the run without spin–orbit coupling. It leaves out each atom's field on itself, taking an atom to be all the points that lie nearest to it. With touching spheres as the atoms, it would be −0.018 meV per magnetic atom, in place of −0.016.", "In its projected form, r²SCAN sees the spin density only along the direction that is being tested, so a tilt of the spins away from that direction has no exchange field.", "The finest k-mesh has 1,440 points. The directions' energies are summed on it by tetrahedra, which have no smearing but converge more slowly with the k-mesh. The density, the spin and orbital moments and the elements' shares have a Gaussian smearing of 0.1 eV. The PAW data and the cutoff, of 528 eV, are the defaults of the DFT code."]}, "run_times": {"this_property": ["r²SCAN single point (16 atoms, 180 k-points, spin-polarised): 64 s on 8 vCPUs (Intel Xeon).", "NumPy and SciPy, dipolar sum over the spin density: 11 s on 8 vCPUs (Intel Xeon).", "r²SCAN single point with force-theorem magnetic anisotropy, continued from the converged state (16 atoms, 180 k-points, 1,440-point k-mesh for the non-self-consistent bands, spin-polarised): 18 min on 8 vCPUs (Intel Xeon).", "Together these used 2.6 vCPU-hours."]}}